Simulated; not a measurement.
{"formula": "Tl3BS3", "space_group": "P2_1/m", "property": "point defect", "of": {"defect": "B vacancy"}, "method": {"name": "HSE06 supercell at one k-point, with the atoms held where r²SCAN left them after a search in PBEsol, and corrected for its size", "program": "VASP 6.6.1, with our DFT code for the band gap and the permittivities, and pydefect 0.10.1 for the correction"}, "notes": ["Charges from +3 to −3 were calculated, in a supercell of 56 atoms whose images lie 11.9 Å apart. There, at one mean-value k-point, away from Γ, VASP relaxed 37 defect structures with PBEsol, and then, with r²SCAN, the best at each charge that the defect held. A relaxation stops, often at its first step in the second functional, once it is predicted to gain under 4 meV more in the first or 8 meV in the second, and that gain is counted. One that runs out of steps may have up to 50 meV left. The size correction (after Kumagai and Oba) uses a static permittivity of 22 to 26 by axis.", "Only the nearest neighbours are listed, so longer bonds may be left out.", "The remaining notes are on the crystal's structure and ground state.", "The gap in r²SCAN is typically 20 to 30% too narrow, by our tests.", "With spin–orbit coupling a gap in r²SCAN is usually too narrow, so it needn't be nearer the real one than the gap without."], "caution": "Some of these results are doubtful; see the notes after them.", "structure": {"cell": {"a": 5.581, "b": 9.807, "c": 6.716, "beta": 97.71}, "sites": [["Tl", "2e", 0.1675, 0.25, 0.0168], ["Tl", "4f", 0.2772, 0.5517, 0.6728], ["B", "2e", 0.6102, 0.25, 0.7393], ["S", "2e", 0.3252, 0.25, 0.5713], ["S", "4f", 0.2497, 0.5881, 0.178]], "relaxed_in": "r²SCAN", "starting_structure": "a measured one from the Crystallography Open Database"}, "values": {"host_band_gap_eV": 1.76, "stable_charges": [1, -1, -3], "transition_levels": [{"charges": "+1/-1", "above_valence_band_eV": 0.91, "below_conduction_band_eV": 0.84}, {"charges": "-1/-3", "above_valence_band_eV": 1.26, "below_conduction_band_eV": 0.5}]}, "ground_state": {"method": "r²SCAN", "program": "our DFT code", "energy_above_hull_meV_per_atom": 0, "magnetic_order": "none"}, "notes_on_the_results": {"notes": ["VASP then ran HSE06 on seven of the defect's structures and on the perfect cell, with the atoms held. Those are the states that were stable in r²SCAN or might become so, and the hybrid hasn't tested any other charge. The valence-band top is the perfect cell's highest level, moved by r²SCAN's step from its k-point to the true top, and the gap of 1.8 eV is HSE06's by our DFT code. These values leave out spin–orbit coupling, which narrows the ground state's gap by 0.13 eV.", "As the Fermi level rises through the gap, the defect's charge goes from +1 to −1, then −3. (+1/−1) lies 0.91 eV above the valence-band top and 0.84 eV below the conduction-band bottom. It takes more than one electron at once (negative U), and there the charge 0 lies 0.60 eV higher. (−1/−3) lies 1.26 eV above the valence-band top and 0.50 eV below the conduction-band bottom. It takes more than one electron at once (negative U), and there the charge −2 lies 0.61 eV higher.", "Counting from the valence-band top, the study from r²SCAN's energies, in the same gap, has (+1/−1) at 0.78 eV; (−1/−3) at 1.08 eV.", "At a charge of −3, one Tl atom nearby moves 1.3 Å towards the site, and then has 3 S at 2.90 to 3.12 Å and 2 Tl at 3.43 Å, while one other Tl atom moves 0.6 Å towards the site. At a charge of −1, one S atom nearby moves 1.6 Å, and then has 1 S at 2.09 Å. At a charge of +1, one S atom nearby moves 1.3 Å towards the site, and then has 2 S at 2.06 Å.", "At a charge of +1 at least one starting structure didn't settle, or rearranged the whole cell, and is left out. At a charge of −1 or above, the vacancy's holes can bond the anions around it in many ways. So further starting structures brought those anions together, or moved one towards the empty site. The most promising new structures, if any, were also relaxed in r²SCAN, and count where it finds them clearly lower. A still lower one isn't ruled out."], "on_the_method": {"known_error": "This sort of defect wasn't checked systematically, but donors' levels deeper than 0.1 eV were 0.3 eV from measured ones on average, and anion vacancies' 0.5 eV."}}, "run_times": {"this_property": ["Our DFT code, r²SCAN single point (14 atoms, 36 k-points): 4 s on 4 vCPUs (AMD EPYC).", "Our DFT code, r²SCAN single point (14 atoms, 120 k-points): 9 s on 16 vCPUs (Intel Xeon).", "Our DFT code, HSE06 single point with band energies (14 atoms, 32 k-points, bands at 6 k-points): 3.9 min on 16 vCPUs (Intel Xeon).", "Our DFT code, r²SCAN single point with band energies (14 atoms, 72 k-points, bands at 4 k-points): 10 s on 4 vCPUs (AMD EPYC).", "Our DFT code, r²SCAN DFPT Γ-point phonons, permittivity and Born charges with their ground state (14 atoms, 40 k-points, further k-points of its own for the field's response): 85 s on 16 vCPUs (AMD EPYC).", "Our DFT code, r²SCAN DFPT Γ-point phonons with their ground state (14 atoms, 168 k-points): 70 s on 16 vCPUs (AMD EPYC).", "pydefect, finite-size charge corrections, 52 runs: 2 to 4 s each on 4 vCPUs (AMD EPYC), summing to 2.1 min.", "Its runs, timed or not, include those on the perfect crystal, and the semilocal search for the defect's structures."]}}